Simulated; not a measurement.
{"material": "amorphous Hf₀.₈Sr₀.₂O₁.₁N₀.₄₇ on GaN", "family": "amorphous insulators on GaN and silicon carbide", "design": {"channel": "GaN", "host": "Hf", "guest": "Sr", "share": 0.2, "nitrogen": 0.3}, "what": "band alignment of amorphous Hf₀.₈Sr₀.₂O₁.₁N₀.₄₇ on GaN(0001)", "method": "The line-up is the mean of 10 stacks in r²SCAN, and the insulator's edges are the median of 6 vibrating cells in dielectric-dependent PBE0. All were quenched with the learned potential PET-MAD. The channel's edges are HSE06's, with spin–orbit coupling. The code is our DFT code, but for the channel's lattice and spin–orbit shift and the permittivity, which are VASP's. The interfaces are abrupt, with no interlayer. A stack has a gap if r²SCAN gives it over 0.3 eV at its one k-point. The others are averaged in, and the barriers are unsound if they are the majority. The optical permittivity is from r²SCAN in VASP.", "check_against_measurements": {"summary": "Barriers for holes were compared with 18 photoemission values from three groups, mostly of simple oxides on GaN. A change of insulator within one group's values was 0.63 eV off, against 1.03 eV for predicting no change, but among the metal oxides alone it was hardly better than predicting no change. Barriers for electrons failed the same check (1.6 eV off, no better than no change), and oxynitrides, the interface's own dipole and the other properties are unchecked.", "properties": {"barrier for holes": {"bar": "missed, with an error in a change of 0.63 eV, where 0.5 was allowed and predicting no change gives 1.03", "least_change_taken_as_resolved": "0.65 eV"}}, "failed": {"barrier for electrons": "an error in a change of 1.63 eV, against a bar of 0.50 and 1.60 for predicting no change"}}, "known_limit": "Against 12 measured cases on GaN and SiC, ten of this method's conduction edges were within about 0.8 eV, as often high as low. MgO's was about 3 eV too low, and that of an oxide of Al and Ti 1.5 eV too high. So a change in the barrier for electrons between insulators was no better than predicting none.", "caveats": ["By our own rule, a cell is partly crystallised if its cations' strongest Bragg peak is over half a perfect crystal's. Glassy ones have 0.15 to 0.4 of it, and some lie between.", "The hybrid's gaps of these glasses can miss those of real films by about 2 eV either way. Silica's is 9.9 eV against a measured 8.9 (Afanas'ev and Stesmans, 2000), and MgO's barriers on GaN are 2.3 eV for holes and 0.1 for electrons, against a measured 1.2 and 2.8 (Supardan and colleagues, 2019)."], "against_photoemission": "This very pair wasn't compared. In the check's HfO₂ on GaN, the barrier for holes is 0.31 eV above the median of 2 series of measurements (whose values span 1.3 eV). Nitrogen moves the valence edge, and this design may miss by another amount.", "percent_of_stacks_with_a_gap": 100.0, "channel_gap_ev": 3.154, "values": {"electron_barrier_ev": 1.389, "hole_barrier_ev": -0.136, "insulator_gap_ev": 4.407, "density_g_cm3": 8.216, "optical_permittivity": 4.522}, "standard_errors_of_sampling": {"electron_barrier_ev": 0.132, "hole_barrier_ev": 0.173, "insulator_gap_ev": 0.11, "density_g_cm3": 0.07, "optical_permittivity": 0.036}, "partly_crystallised_but_counted_with_the_rest": {"stacks": "0 of 10", "cells_of_the_glass": "0 of 6"}, "definitions": "The barrier for holes is the channel's valence edge less the insulator's, and that for electrons is the insulator's conduction edge less the channel's. By our own rule, the glass's valence edge passes over one filled level for every 20 anions, which in oxides usually puts it 0.2 to 0.7 eV under the highest, and with nitrogen can put it further. Its conduction edge passes over up to as many empty levels that are spread over fewer than ten atoms.", "run_times": ["r²SCAN and HSE06 on the channel's crystal in our DFT code (4 atoms): 11 s on 16 vCPUs (Intel Xeon).", "melt, quench and vibrations of the glass with PET-MAD, 6 runs (103 atoms): 1,780 to 2,377 s each on 4 vCPUs (AMD EPYC).", "r²SCAN relaxation of the glass in our DFT code, 6 runs (103 atoms): 278 to 974 s each on 16 vCPUs (AMD EPYC, Intel Xeon).", "levels of the glass in our DFT code, once with HSE06 and twice with dielectric-dependent PBE0, 6 runs (103 atoms): 514 to 1,529 s each on 16 vCPUs (AMD EPYC, Intel Xeon).", "melt and quench of the insulator on the channel with PET-MAD, 10 runs (284 atoms): 1,105 to 1,804 s each on 16 vCPUs (AMD EPYC, Intel Xeon).", "r²SCAN relaxation of the stack in our DFT code, 10 runs (374 atoms): 519 to 930 s each on 16 vCPUs (AMD EPYC, Intel Xeon)."]}